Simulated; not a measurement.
{"formula": "SnO2", "space_group": "Pbcn", "property": "point defect", "of": {"defect": "Sb on Sn's site"}, "method": {"name": "r²SCAN supercell at one k-point, searched from several starting structures in PBEsol, relaxed in VASP, given its energies by single points in our DFT code, corrected for its size, and set against HSE06's band edges", "program": "VASP 6.6.1 for the supercells' structures, with our DFT code for their energies, our DFT code for the band edges and the permittivity, and pydefect 0.10.1 for the correction", "known_error": "Twenty donors' levels were 0.15 eV from measured ones on average, but the seven deeper than 0.1 eV were 0.4 off and the worst 1.4; formation energies were 0.5 eV off for Schottky and Frenkel pairs, nearly all in halides, and a like calculation of neutral oxygen vacancies was 0.8 eV off. All those tests but the oxygen vacancies' had VASP's energies for the supercells, and not our DFT code's. The cells weren't relaxed again in our DFT code, which would usually change the energies only slightly."}, "notes": ["Charges from +1 to −1 were calculated, in a supercell of 96 atoms whose images lie 11.1 Å apart. There, at one mean-value k-point, away from Γ, VASP relaxed ten defect structures with PBEsol, and then, with r²SCAN, the best at each charge that the defect held. A relaxation stops, often at its first step in the second functional, once it is predicted to gain under 4 meV more in the first or 8 meV in the second, and that gain is counted. One that runs out of steps may have up to 50 meV left. The size correction (after Kumagai and Oba) uses a static permittivity of 11.4 to 12.0 by axis.", "The remaining notes are on the crystal's structure and ground state.", "The gap of an oxide of Zn, Cd, In or tetravalent Sn in r²SCAN is often half the real one."], "caution": "Some of these results are doubtful; see the notes after them.", "values": {"host_band_gap_eV": 3.13, "stable_charges": [1, 0], "further_charges_may_be_stable": true, "transition_levels": [{"charges": "+1/0", "above_valence_band_eV": 3.11, "below_conduction_band_eV": 0.02, "kind": "shallow donor"}], "formation_energy_with_fermi_level_at_valence_band_top_eV": {"+1": -3.05, "0": 0.06}, "formation_energy_with_fermi_level_in_mid_gap_eV": -1.48, "growth_for_these_energies": {"favours_the_defect": "most", "chemical_potentials_from_elements_at_0_K_eV": {"Sb": -0.57, "Sn": -1.63}, "in_equilibrium_with": ["solid SbO₂ from the Materials Project"]}}, "measured": ["Measured on SnO2 (rutile, P42/mnm): defect level below the conduction band 0.0275 eV (for Sb, donor, donor density 9.4e16 cm-3).", "Measured on SnO2 (P42/mnm): defect level below the conduction band 35 meV (for Sb, donor).", "Measured on SnO2 (rutile, P42/mnm): defect level below the conduction band 0.034 eV (for Sb, donor, donor density 9.2e15 cm-3)."], "structure": {"cell": {"a": 4.731, "b": 5.745, "c": 5.239}, "sites": [["Sn", "4c", 0, 0.1651, 0.25], ["O", "8d", 0.2298, 0.1077, 0.5789]], "relaxed_in": "r²SCAN", "starting_structure": "a calculated one from the Open Quantum Materials Database"}, "ground_state": {"method": "r²SCAN", "program": "our DFT code", "energy_above_hull_meV_per_atom": 17, "magnetic_order": "none"}, "notes_on_the_results": {"notes": ["Aligned by the mean electrostatic potential, HSE06's valence-band top lies 0.89 eV below r²SCAN's, and its conduction-band bottom 0.14 eV above r²SCAN's, whose gap is 2.10 eV with the supercell's settings. These values leave out spin–orbit coupling, which hardly changes the ground state's gap. Unless it is said below, a deep level stays put while those edges move, so its depth changes by that edge's shift.", "The formation energies and levels are from single points in our DFT code with r²SCAN, at the same k-point, on the structures that VASP relaxed: the perfect cell's and the defect's at a charge of +1. The elements' energies are our DFT code's too, as the chemical potentials are. The structures, the spins, the orbitals that decide which states count and the band masses are VASP's. So are r²SCAN's own gap and band edges above.", "The level (+1/0) is shallow: no deeper state of its electron was found by a search that began in PBEsol, and a hydrogen-like model with a calculated band mass of 0.21 free-electron masses binds it by roughly 0.022 eV.", "At a charge of +1, it has 6 O at 1.97 to 2.03 Å, where Sn had 6 O at 2.04 to 2.11 Å.", "At a charge of −1 the extra electrons spread widely from each of the search's usual starting structures that settled in PBEsol, whose conduction band lies too low. So four distorted starting structures were relaxed again at a k-point where that band lies 1.23 eV higher. None gave a settled structure with those electrons localised in the gap. A DX centre isn't ruled out.", "O₂ is taken as no richer than at 1000 K and 1 bar, and all else is at 0 K. With the Fermi level less than 3.05 eV above the valence-band top its energy is below zero, so it would form until it had pushed the Fermi level back.", "Only the nearest neighbours are listed, so longer bonds may be left out. HSE06 often makes so wide a gap too narrow, by a few tenths of an eV or, in the widest, by over 2 eV, so levels may lie further from one edge or both than is given, and one just inside the true gap may be missed. The edges' error also passes into the formation energies of charged states, and of those with a shallow or localised carrier.", "The remaining notes are on the crystal's structure and ground state.", "The crystal lies 17 meV per atom above another structure of this formula, one from the Materials Project in space group P4_2/mnm."]}, "run_times": {"this_property": ["Our DFT code, r²SCAN single point, 3 runs: from 7 s (12 atoms, 72 k-points) to 30 s (96 atoms, 1 k-point) on 4 vCPUs (Intel Xeon), summing to 60 s.", "Our DFT code, HSE06 single point with band energies (12 atoms, 64 k-points, bands at 2 k-points): 21 s on 16 vCPUs (Intel Xeon 6975P-C).", "Our DFT code, r²SCAN single point with band energies (12 atoms, 128 k-points, bands at 4 k-points): 5 s on 4 vCPUs (AMD EPYC).", "Our DFT code, r²SCAN DFPT Γ-point phonons, permittivity and Born charges with their ground state (12 atoms, 120 k-points, further k-points of its own for the field's response): 2.6 min on 4 vCPUs (Intel Xeon 6975P-C).", "pydefect, finite-size charge corrections, 10 runs: 2 to 3 s each on 4 vCPUs, summing to 25 s.", "Its runs, timed or not, include those on the perfect crystal, and any on an element, but not those behind its hull of competing phases."]}}